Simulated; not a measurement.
{"formula": "Cs4CdNi3F12", "space_group": "R-3m", "property": "refractive index and optical absorption", "method": {"name": "r²SCAN+U by independent particles, moved to HSE06's gap, without excitons, local fields, phonons or spin–orbit coupling", "program": "dft", "known_error": "We have no test on magnets, and in our tests on 54 other crystals with direct gaps over 1.2 eV, it missed the refractive index measured below the gap by 3% on average."}, "notes": ["In a magnet one shift for all transitions is crude, and those within an ion's own shell, which colour many such crystals, are missing.", "The onsets share the error of HSE06's gap. In our tests on 44 magnetic insulators of 3d metals, HSE06 missed the measured gap, mostly an edge of absorption, by 0.7 eV on average, and was usually too wide.", "The remaining notes are on the crystal's structure and ground state.", "In our tests on five chlorides and bromides, the gap in r²SCAN with a U was up to 1.5 eV too narrow. We have tested no fluoride, whose gap may be several eV too narrow.", "r²SCAN+U can choose the wrong magnetic order, or give one to a crystal that really has none."], "structure": {"cell": {"a": 6.208, "c": 30}, "sites": [["Cs", "6c", 0, 0, 0.1298], ["Cs", "6c", 0, 0, 0.2859], ["Cd", "3a", 0, 0, 0], ["Ni", "3b", 0, 0, 0.5], ["Ni", "6c", 0, 0, 0.4102], ["F", "18h", 0.1414, 0.8586, 0.4562], ["F", "18h", 0.1591, 0.8409, 0.6251]], "relaxed_in": "r²SCAN+U (U = 2.4 eV on Ni)", "starting_structure": "a measured one from the Crystallography Open Database"}, "values": {"refractive_index_at_long_wavelengths": 1.57, "electronic_permittivity": 2.46, "refractive_index_at_589_nm": 1.58, "refractive_index_at_589_nm_by_polarisation": {"across c": 1.58, "along c": 1.59}, "birefringence_at_long_wavelengths": 0.007, "birefringence_at_589_nm": 0.007, "abbe_number": 71, "onset_of_direct_absorption_at_1_per_μm_eV": 6.11, "onset_above_band_gap_eV": 0.21, "onset_of_direct_absorption_at_10_per_μm_eV": 7.51, "direct_absorption_at_589_nm_per_μm": 0, "efficiency_of_an_ideal_solar_cell_0.5_μm_thick_by_direct_absorption_percent": 0.0}, "ground_state": {"method": "r²SCAN+U", "program": "dft", "energy_above_hull_meV_per_atom": 0, "magnetic_order": "antiferromagnetic"}, "notes_on_the_results": {"notes": ["Every transition is moved up by 1.00 eV, which makes the least direct gap 5.90 eV, as in HSE06. That is also its band gap.", "The transition across r²SCAN+U's least direct gap is forbidden or nearly so: its Kane energy 2|p|²/m is under 0.01 eV. The first transition at that point whose mean Kane energy is 1 eV or more lies 1.96 eV higher.", "Some polarisation reaches 1 per μm at 6.08 eV, and at 6.25 eV all of them do, a spread of 0.17 eV. By axis, it is first reached at 6.11 eV across c and 6.10 eV along c. In between, the strongest absorption falls back to 1.3 per μm, at 6.20 eV.", "Up to 13 eV, the mean ε₂, smoothed, has peaks of 0.35 at 6.5 eV, 1.3 at 7.9 eV, 1.3 at 9.2 eV and 1.8 at 10.6 eV."]}, "run_times": {"this_property": ["HSE06 single point with band energies (40 atoms, 12 k-points, bands at 7 k-points, spin-polarised): 99 s on 32 vCPUs (AMD EPYC).", "r²SCAN+U single point with independent-particle optics, 2 runs (40 atoms, 54 k-points, spin-polarised): 2.2 min (1 k-point for the optics, 112 empty bands) and 2.8 h (165 empty bands) on 16 vCPUs (AMD EPYC).", "Together these used 46 vCPU-hours."]}}